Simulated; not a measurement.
{"title": "Selective deposition: the packing of a layer of SiMe₂(nBu)(NMe₂) [butyl(dimethylamino)dimethylsilane] on bare Mo(110)", "series": [{"series": "Selective deposition: a layer of SiMe₂(nBu)(NMe₂) [butyl(dimethylamino)dimethylsilane] on each surface", "what_changes": "the surface"}, {"series": "Selective deposition: a layer of each inhibitor on bare Mo(110)", "what_changes": "the inhibitor"}], "layer": "a layer of SiC₈H₂₀N from SiMe₂(nBu)(NMe₂), held by C–Mo and N–Mo bonds", "equation": "SiMe₂(nBu)(NMe₂) → SiC₈H₂₀N* + ½ H₂", "notation": "A star marks what is bound to the surface.", "method": {"slab": "The slab was cut from the bulk crystal, with 4 atomic layers. The lowest 2 are held at the bulk's places. Its pattern was then repeated in a wider cell. For this record DFT relaxed all but the 44 held atoms of the slab's 88 (Mo₈₈), in a periodic cell of 12.96 by 13.34 Å at 117° (1.54 nm²) that is 27.5 Å high.", "dft": "Plane-wave PAW DFT, with a cutoff of 510 eV (around which the plane waves fade out), a 2×2 mesh of k-points shifted from Γ by 0.5 and 0.5 of a step, Gaussian smearing of 0.2 eV and a dipole correction. Each gas is one molecule in a box, at the same cutoff. Structures were converged on r²SCAN+rVV10's own forces, nearly always to 0.04 eV/Å, and to 0.1 unless a doubt says otherwise, by our optimiser, in which a learned potential only chooses the next point. Each energy is then a single point with a search for lower electronic states, magnetic ones included. The values in optB88-vdW, rev-vdW-DF2 and RPBE are such single points on r²SCAN+rVV10's structures, and not those methods' own minima or saddles. RPBE has no dispersion term, so can put a state that dispersion binds, as it does a large adsorbed molecule, far too high.", "form": "Its form is the product of a first reaction on the clean face: scission of one of its C–H bonds. Our rule on r²SCAN+rVV10's rates picked it as the likeliest to last, of the forms that were calculated. The hydrogen that it leaves on the face is taken to go as H₂, with no barrier calculated. The fragment may well go on to lose more, which this layer leaves out.", "search": "Molecules were added one at a time, from 405 starts in all, which the potential PET-MAD (PET-MAD-S 1.6, learned from r²SCAN without spin), with D3(BJ) added, relaxed and ranked. The molecules could change their sites, and evenly spaced starts were tried too. The best were also annealed from 450 K with a second learned potential. At each listed coverage DFT took a few steps from the best few of each search, and relaxed the lowest. A lower packing may exist."}, "known_errors": ["This method's transition states missed our check against measurements: r²SCAN+rVV10 put 18 of 19, mostly of small molecules on silicon and metals, lower against the gas than experiments do, and was off by 0.38 eV on average (76% of their mean size, or 3.7 decades in a rate at 250 °C), and rev-vdW-DF2 by 0.30 eV (59%). A second check judged r²SCAN+rVV10's mean errors by pass marks that we fixed beforehand. Its measurements are mostly of small molecules, and its desorptions mostly of weakly bound ones, near 200 K. The 55 free-energy barriers to desorption from metals were 22% off, mostly too high, which passes, but is no better than guessing one value for all (rev-vdW-DF2 was 30% off, mostly too low, and misses). Without Au and Ag r²SCAN+rVV10's error is 32%, which would miss. The 31 on bare oxides and graphite were 18% off, which passes (rev-vdW-DF2 was 29% off, and misses). The 20 prefactors of desorption were 1.5 decades off, mostly too high, which only just passes, but is no better than guessing one value for all. The 16 free-energy barriers to a first reaction on metals were 26% off, mostly too low, which misses (rev-vdW-DF2 was 26% off, mostly too low, and misses). The 14 free-energy barriers to a layer's decomposition on metals were 51% off, mostly too high, which misses, and is no better than guessing one value for all (rev-vdW-DF2 was 50% off, and misses). The worst was four times too high, in a perfect layer that left its fragments no free site, and 3 more layers gave no value. The 10 chances that a precursor reacts at a collision were 4.2 decades off, too high in 8, which misses, and is no better than guessing one value for all (rev-vdW-DF2 was 4.0 decades off, too high in 8, and misses). About half of those references are our estimates from the dose that saturates a face, whereas the calculation is for its best site. The 12 chances that H₂ or CH₄ reacts at a collision with a metal were 1.6 decades off, too high in 12, which passes (rev-vdW-DF2 was 1.0 decades off, too high in 10, and passes). The 43 full layers' densities were 27% off, which misses. On metals the outcome was right for 42 of 43 molecules that react on heating, and 18 of 27 that leave whole, which misses. Another 5 of its slowest cases hadn't ended. No rate was checked for a precursor of Mo, Ru or Hf, on a native oxide, or for any precursor on a layer.", "Of 30 random early layers that were searched again, twice as hard and from another seed, 28 (nine on conductors) were compared in r²SCAN+rVV10, as the other two had since been given another form. The full layer's count changed in 10 (36%), by one molecule in seven and by two in three, so its density is rough. At the same coverage the mean energy of adding moved by 0.05 eV on average (4% of its mean size), either way. The first molecule's moved by over 0.1 eV in five, and by 0.69 eV (32%) at most.", "Every molecule takes one form, that of the first on the clean face, and counts only if it lies about as close to the face as that. Later reactions, such as further bonds to the face or cross-links, are left out, as are the barriers to adding each molecule. The cell holds a whole number of molecules, so the density comes in steps of 0.65 per nm². A real layer has disorder and gaps that so small a cell can't show.", "Energies are electronic ones, extrapolated to no smearing, with no zero-point, thermal or entropy terms and no spin–orbit coupling. They hold for this slab and coverage, and the slab's size wasn't varied for this case.", "These are calculated steps on ideal slabs, and no forecast of whether or where a film grows, even where the methods agree. A rule that we built on such steps called 22 of 50 published cases of selective deposition rightly (44%), where always saying “no selectivity” gets 25."], "doubts": ["Some of these results are doubtful; see the notes after them."], "coverages": {"about": "An energy of adding is the equation's, for each molecule that was added since the row before, and is negative where that is favourable. Heights are those of each molecule's top atom above the clean face's four highest heavy atoms. The hidden share and the widest opening (a circle's diameter) are of the molecules' van der Waals spheres, seen from straight above. The spacing is the mean distance to the nearest molecule's foot. Charges are Bader's, for each molecule's largest fragment. All but the energies are r²SCAN+rVV10's.", "in_order": [{"molecules": 0, "per_nm2": 0.0, "dipole_e_Å": 0.1, "work_function_eV": 4.76}, {"molecules": 1, "per_nm2": 0.7, "energy_of_adding_eV": {"r²SCAN+rVV10": -1.95, "rev-vdW-DF2": -1.73, "optB88-vdW": -1.74, "RPBE": 0.48}, "bonds_to_the_face": {"Si–Mo": {"for_each_molecule": 1.0, "mean_Å": 3.18}, "C–Mo": {"for_each_molecule": 3.0, "mean_Å": 2.39}, "N–Mo": {"for_each_molecule": 1.0, "mean_Å": 2.38}}, "heights_Å": [5.4], "spacing_Å": 13.0, "hidden_share": 0.38, "widest_opening_Å": 7.3, "charge_e": -0.68, "dipole_e_Å": 1.01, "work_function_eV": 3.69}, {"molecules": 2, "per_nm2": 1.3, "bonds_to_the_face": {"C–Mo": {"for_each_molecule": 2.5, "mean_Å": 2.42}, "N–Mo": {"for_each_molecule": 1.0, "mean_Å": 2.43}, "Si–Mo": {"for_each_molecule": 0.5, "mean_Å": 3.05}}, "heights_Å": [5.4, 5.5], "spacing_Å": 6.8, "hidden_share": 0.76, "widest_opening_Å": 2.9, "charge_e": -0.7, "dipole_e_Å": 1.47, "work_function_eV": 3.15}, {"molecules": 3, "per_nm2": 2.0, "is": "the full layer", "bonds_to_the_face": {"C–Mo": {"for_each_molecule": 2.3, "mean_Å": 2.37}, "N–Mo": {"for_each_molecule": 1.0, "mean_Å": 2.41}}, "heights_Å": [5.7, 6.9, 7.8], "spacing_Å": 6.6, "hidden_share": 0.95, "widest_opening_Å": 1.3, "charge_e": -0.7, "dipole_e_Å": 1.75, "work_function_eV": 2.81}, {"molecules": 4, "per_nm2": 2.6, "is": "one more than the full layer", "bonds_to_the_face": {"C–Mo": {"for_each_molecule": 3.0, "mean_Å": 2.4}, "N–Mo": {"for_each_molecule": 0.8, "mean_Å": 2.48}}, "heights_Å": [7.9, 8.0, 8.5, 9.5], "spacing_Å": 5.6, "hidden_share": 0.99, "widest_opening_Å": 0.4, "charge_e": -0.7, "dipole_e_Å": 1.87, "work_function_eV": 2.66}]}, "full_layer": {"criterion": "By our own criterion the layer is full once further molecules would each gain over 1.3 eV less than the first, on average. That is, roughly and within bounds of our own, how much more weakly a molecule could bind and still be taken up and stay at 200 °C.", "molecules": 3, "per_nm2": 2.0, "count_by_each_method_among_the_listed_coverages": {"r²SCAN+rVV10": 3, "rev-vdW-DF2": 3, "optB88-vdW": 4, "RPBE": 3}}, "values": [{"quantity": "the energy of adding the first molecule", "eV": {"r²SCAN+rVV10": -1.95, "rev-vdW-DF2": -1.73, "optB88-vdW": -1.74, "RPBE": 0.48}, "agreement": "The slab's 3 methods with dispersion agree on the sign, and span 0.22 eV, or 11% of r²SCAN+rVV10's value. RPBE, without dispersion, has the opposite sign to r²SCAN+rVV10."}, {"quantity": "the mean energy of adding a molecule, up to the full layer", "eV": {"r²SCAN+rVV10": -1.5, "rev-vdW-DF2": -1.32, "optB88-vdW": -1.43, "RPBE": 1.03}, "agreement": "The slab's 3 methods with dispersion agree on the sign, and span 0.18 eV, or 12% of r²SCAN+rVV10's value. RPBE, without dispersion, has the opposite sign to r²SCAN+rVV10."}], "notes": ["On a 3×3 mesh of k-points, r²SCAN+rVV10 moves the first molecule's energy by -0.01 eV (1%).", "On a 3×3 mesh of k-points, r²SCAN+rVV10 moves the full layer's mean energy by -0.01 eV (1%).", "optB88-vdW's values are less sure, since the program warned of the cell with 4 molecules (density in vacuum).", "rev-vdW-DF2's values are less sure, since the program warned of the cell with 4 molecules (density in vacuum).", "RPBE's values are less sure, since the program warned of the cell with 4 molecules (density in vacuum)."], "structure": {"about": "The full layer as r²SCAN+rVV10 relaxed it, in Å, without the hydrogens on carbon. The vacuum lies along +z.", "cell_in_the_plane": [[12.96, 0.0], [-6.1, 11.86]], "molecules": ["Si -0.54 9.00 15.74; C -1.18 7.88 17.11; C -1.86 9.04 14.44; C -2.80 12.85 18.55; C -1.49 12.13 18.25; C -1.58 11.28 16.99; C -0.24 10.66 16.56; C 2.19 8.98 15.69; N 1.03 8.23 15.16; C 1.18 6.84 15.65", "Si 6.41 5.21 15.70; C 5.30 6.55 16.33; C 7.62 5.76 14.38; C 10.39 5.54 19.46; C 9.16 4.79 18.96; C 8.53 5.40 17.71; C 7.35 4.56 17.21; C 5.88 2.46 15.65; N 5.43 3.77 15.11; C 4.02 3.90 15.54", "Si 12.16 1.19 15.72; C 12.73 1.97 17.35; C 13.58 1.21 14.51; C 14.11 -2.71 17.63; C 13.39 -1.42 17.29; C 12.21 -1.64 16.36; C 11.31 -0.43 16.14; C 9.59 2.07 15.72; N 10.89 2.34 15.09; C 11.23 3.74 15.43"], "atoms_of_the_face_that_they_are_bonded_to": "Mo 6.12 6.43 12.64; Mo 1.15 8.13 12.73; Mo 5.64 3.74 12.74; Mo -1.12 10.23 12.66; Mo -1.59 7.55 12.59; Mo 8.72 7.00 12.65; Mo 8.33 4.30 12.56; Mo 0.45 2.68 12.58; Mo -0.01 0.02 12.67; Mo 10.66 2.14 12.69"}, "notes_on_the_results": {"doubts": ["The program warned of the cell with 4 molecules (density in vacuum)."]}, "run_times": ["search for a layer's packing with the learned potential PET-MAD and D3(BJ), 5 runs (118 to 238 atoms): 325 to 1,599 s each on 32 vCPUs (AMD EPYC).", "r²SCAN+rVV10 relaxation, with the learned potential PET-MAD choosing the steps, 3 runs (88 to 148 atoms): 139 to 894 s each on 16 vCPUs (AMD EPYC, Intel Xeon).", "r²SCAN+rVV10 single point, with a search for lower electronic states, 7 runs (88 to 208 atoms): 1,011 to 4,159 s each on 16 vCPUs (AMD EPYC, Intel Xeon).", "anneals by molecular dynamics, and relaxations with a learned potential, and not DFT, 4 runs (118 to 208 atoms): 165 to 324 s each on one shared H100.", "r²SCAN+rVV10 start of a relaxation, with the learned potential PET-MAD choosing the steps, 20 runs (118 to 208 atoms): 187 to 2,364 s each on 16 vCPUs (AMD EPYC, Intel Xeon).", "r²SCAN+rVV10 relaxation of a molecule in the DFT code, with the learned potential PET-MAD choosing the steps (31 atoms): 31 s on 16 vCPUs (AMD EPYC).", "r²SCAN+rVV10 single point of a molecule in the DFT code, with a search for lower electronic states (31 atoms): 28 s on 16 vCPUs (AMD EPYC).", "r²SCAN+rVV10 relaxation of a molecule in the DFT code, with the learned potential PET-MAD choosing the steps (2 atoms): 13 s on 8 vCPUs (AMD EPYC).", "r²SCAN+rVV10 single point of a molecule in the DFT code, with a search for lower electronic states (2 atoms): 14 s on 8 vCPUs (AMD EPYC).", "search for a layer's weakest molecule with the learned potential PET-MAD and D3(BJ) (178 atoms): 71 s on 16 vCPUs (AMD EPYC).", "rev-vdW-DF2 single point, with a search for lower electronic states, 6 runs (88 to 208 atoms): 422 to 2,027 s each on 16 vCPUs (AMD EPYC, Intel Xeon).", "optB88-vdW single point, with a search for lower electronic states, 6 runs (88 to 208 atoms): 432 to 1,425 s each on 16 vCPUs (AMD EPYC, Intel Xeon).", "RPBE single point, with a search for lower electronic states, 6 runs (88 to 208 atoms): 549 to 1,143 s each on 16 vCPUs (AMD EPYC, Intel Xeon).", "rev-vdW-DF2 single point of a molecule in the DFT code, with a search for lower electronic states (31 atoms): 19 s on 16 vCPUs (AMD EPYC).", "optB88-vdW single point of a molecule in the DFT code, with a search for lower electronic states (31 atoms): 33 s on 16 vCPUs (AMD EPYC).", "RPBE single point of a molecule in the DFT code, with a search for lower electronic states (31 atoms): 12 s on 16 vCPUs (AMD EPYC).", "rev-vdW-DF2 single point of a molecule in the DFT code, with a search for lower electronic states (2 atoms): 14 s on 8 vCPUs (AMD EPYC).", "optB88-vdW single point of a molecule in the DFT code, with a search for lower electronic states (2 atoms): 14 s on 8 vCPUs (AMD EPYC).", "RPBE single point of a molecule in the DFT code, with a search for lower electronic states (2 atoms): 7 s on 8 vCPUs (AMD EPYC).", "r²SCAN+rVV10 single point, with a search for lower electronic states, 3 runs (88 to 178 atoms): 865 to 1,830 s each on 32 vCPUs (AMD EPYC, Intel Xeon)."]}